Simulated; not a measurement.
{"formula": "LaMg4Rh", "space_group": "Pmma", "property": "Bader charges", "method": {"name": "r²SCAN, with Bader's analysis of the density", "program": "our DFT code", "known_error": "In our tests on over 100 crystals, our DFT code's and VASP's mean charges of an element differed by 0.01 e in the median, and by about 0.3 e at most, in perchlorates, where our DFT code's match a calculation with all the electrons."}, "notes": ["Sites are numbered by element in the order of the structure's list, and are given only where an element's atoms differ by 0.05 e or more.", "A Bader charge is not an oxidation state: in a salt it's usually smaller, and in an alloy it also counts how the atoms share the space.", "Our own script averages the atoms' charges, and gives any maximum of the density on a bond between two like atoms of a non-metal or metalloid to those atoms.", "Electrons between the atoms, as in an electride, count as an atom's unless the density has a maximum there."], "values": {"mean_charges_e": {"La": 1.06, "Mg": 0.8, "Rh": -4.26}, "charges_of_unlike_sites_e": {"Mg1": 1.25, "Mg2": 0.37, "Mg3": 0.8}, "mean_basin_volumes_Å3": {"La": 28.7, "Mg": 14.7, "Rh": 52.5}}, "structure": {"cell": {"a": 8.388, "b": 4.491, "c": 7.439}, "sites": [["La", "2e", 0.25, 0, 0.4221], ["Mg", "2a", 0, 0, 0], ["Mg", "2f", 0.25, 0.5, 0.0365], ["Mg", "4j", 0.061, 0.5, 0.7071], ["Rh", "2e", 0.25, 0, 0.7719]], "relaxed_in": "r²SCAN", "starting_structure": "a calculated one from the Alexandria database"}, "ground_state": {"method": "r²SCAN", "program": "our DFT code", "energy_above_hull_meV_per_atom": 0, "magnetic_order": "none"}, "run_times": {"this_property": ["Our DFT code, r²SCAN single point with Bader charges (12 atoms, 320 k-points): 12 s on 16 vCPUs (AMD EPYC)."]}}